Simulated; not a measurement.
{"formula": "Y2In2Al", "space_group": "P4/mbm", "property": "orbital make-up of the electronic states", "method": {"name": "r²SCAN, with Löwdin's projections of the states", "program": "our DFT code", "known_error": "In our tests on 61 crystals, our DFT code and VASP agreed within 0.05 eV on a centre and 1 point on a share nine times in ten, but another choice of orbitals often changes a share by 10 to 60% of itself, and typically moves a centre by 0.1 eV, or by 0.3 for an early metal's d and 0.7 for a metal's p."}, "notes": ["Our DFT code projects the states on free atoms' orbitals, made orthogonal by Löwdin's method, and our own script averages over energy, so counts and shares are approximate.", "A shell's centre is the mean energy of the middle 80% of its filled states, over all its element's atoms, and its marks are the means around their 10% and 90% points. Its count includes its share of the bonds, so a formally empty shell has one too.", "Energies are from the Fermi level, and states are counted down to −17 eV. A shell may have gaps between its marks, so its centre is a mean and needn't be a level. Weight in a distant band can pull a mark far out, and the centre too.", "Densities of states are of both spins, and are converged to about 5%, except beside narrow peaks and in dips. Those at the Fermi level are averaged over about 0.1 eV, so beside a steep edge they take in its tail.", "The rest of the states lies in shells that aren't named, such as most elements' outer s, or in no orbital, as between the atoms. Most metals' empty p shells aren't projected on, so their neighbours' counts and shares take in part of that weight.", "The d shell of Y is wide enough to take in part of the neighbours' states, so its weight in the filled states and at the Fermi level can be too high.", "These states are calculated without spin–orbit coupling, which would split In 5p."], "values": {"filled_shells": {"Y 4d": {"electrons_per_atom": 2.0, "centre_eV": -1.74, "lower_mark_eV": -5.6, "upper_mark_eV": -0.3}, "In 5s": {"electrons_per_atom": 1.1, "centre_eV": -6.04, "lower_mark_eV": -8.1, "upper_mark_eV": -2.5}, "In 5p": {"electrons_per_atom": 2.3, "centre_eV": -2.45, "lower_mark_eV": -6.2, "upper_mark_eV": -0.7}, "Al 3p": {"electrons_per_atom": 2.3, "centre_eV": -2.6, "lower_mark_eV": -6.5, "upper_mark_eV": -0.7}}, "states_at_the_fermi_level_per_eV_per_atom": 0.44, "mean_states_per_eV_per_atom_in_ranges_from_the_fermi_level": {"−1.5 to 0 eV": 0.68, "−0.3 to 0 eV": 0.47, "0 to 0.3 eV": 0.47, "0 to 1.5 eV": 0.49}, "shares_at_the_fermi_level_percent": {"Y 4d": 59, "In 5p": 23, "Al 3p": 8, "In 5s": 3, "the rest": 8}, "states_at_the_fermi_level_per_eV_per_atom_of_its_element": {"Y 4d": 0.65, "In 5s": 0.031, "In 5p": 0.25, "Al 3p": 0.18}}, "structure": {"cell": {"a": 7.327, "c": 4.716}, "sites": [["Y", "4g", 0.17, 0.67, 0], ["In", "4h", 0.3628, 0.8628, 0.5], ["Al", "2b", 0, 0, 0.5]], "relaxed_in": "r²SCAN", "starting_structure": "a calculated one from the Alexandria database"}, "ground_state": {"method": "r²SCAN", "program": "our DFT code", "energy_above_hull_meV_per_atom": 78, "magnetic_order": "none"}, "notes_on_the_results": {"notes": ["Within 1.5 eV of the Fermi level the density of states, per eV and atom and averaged over about 0.1 eV, is highest (1.17) at −0.95 eV. It stays above half of that from −1.78 to −0.73 eV, which reaches beyond those 1.5 eV. Within 1.5 eV of the Fermi level it is lowest (0.35) at +1.00 eV."]}, "run_times": {"this_property": ["Our DFT code, r²SCAN single point with density of states (10 atoms, 200 k-points, 1,134-point k-mesh for the density of states): 28 s on 16 vCPUs (Intel Xeon)."]}}